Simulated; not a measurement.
{"formula": "Rb2Zr(IO3)6", "space_group": "R-3", "property": "relaxed structure and formation energy", "method": {"name": "r²SCAN", "program": "our DFT code", "known_error": "On oxides and halides in our tests, it missed measured formation enthalpies by 0.07 eV per atom and volumes by 1% on average. Its competing phases and elements may have used one too. Put on one zero, their energies agreed within 0.13 meV per atom in nine of ten, but about one magnetic run in fifty ended in another state."}, "notes": ["A learned potential took the relaxation's first steps, and DFT finished it. No distortion of lower symmetry was looked for, except any that an order of spins or orbitals brings, so the crystal may be unstable against one.", "The values with spin–orbit coupling rest on a further run, with no atom moved. All the others leave it out. In our tests on six compounds, our DFT code and VASP differed by 0.01 eV per atom on average in the coupling's effect on the formation energy.", "The hull is built from a list of measured and predicted phases of these elements, in the same method. Most of those were relaxed by a learned potential and then loosely by DFT, which in a few left the potential's cell as it was.", "In our tests the cohesive energies of 22 transition metals missed by 0.4 eV per atom on average, and a compound carries its elements' errors in proportion.", "A label such as O1 counts that element's sites, in the structure's order.", "Our list of phases has no other structure of this formula, so none was compared.", "The gap in r²SCAN is typically 20 to 30% too narrow, by our tests."], "structure": {"cell": {"a": 11.63, "c": 11.599}, "sites": [["Rb", "6c", 0, 0, 0.3335], ["Zr", "3a", 0, 0, 0], ["I", "18f", 0.0137, 0.3954, 0.7807], ["O", "18f", 0.0434, 0.5781, 0.3564], ["O", "18f", 0.0463, 0.1586, 0.1104], ["O", "18f", 0.0681, 0.5478, 0.122]], "relaxed_in": "r²SCAN", "before_relaxation": {"source": "a measured one from the Crystallography Open Database", "space_group": "R-3", "cell": {"a": 11.558, "c": 11.499}, "sites": [["Rb", "6c", 0, 0, 0.3351], ["Zr", "3a", 0, 0, 0], ["I", "18f", 0.0142, 0.3952, 0.78], ["O", "18f", 0.0416, 0.5748, 0.3574], ["O", "18f", 0.0439, 0.1577, 0.111], ["O", "18f", 0.0679, 0.5499, 0.1205]]}}, "values": {"formation_energy_eV_per_atom": -0.953, "energy_above_hull_meV_per_atom": 0, "cohesive_energy_eV_per_atom": 3.39, "band_gap_eV": 3.85, "gap_is_direct": false, "least_direct_gap_eV": 4.06, "density_g_per_cm3": 4.81, "volume_Å3_per_atom": 16.77, "magnetic_order": "none", "formation_energy_with_spin_orbit_eV_per_atom": -0.939, "band_gap_with_spin_orbit_eV": 3.8, "least_direct_gap_with_spin_orbit_eV": 3.98, "dimensions_of_bonding": 3, "is_polar": false, "nearest_neighbours_Å": {"I–O": 1.8, "Zr–O": 2.08, "Rb–O": 3.01}, "neighbours": {"Rb": "9 O (3 at 3.01, 3 at 3.03 and 3 at 3.07 Å) [3 more O at 3.63 Å]", "Zr": "6 O at 2.08 Å [ZrO₆ octahedron, angles 86 to 94°]", "I": "3 O (1 at 1.80, 1 at 1.81 and 1 at 1.86 Å) [IO₃ trigonal pyramid]", "O1": "1 I at 1.81 Å and 1 Rb at 3.01 Å", "O2": "1 I at 1.86 Å, 1 Zr at 2.08 Å (I–O–Zr 141°) and 1 Rb at 3.07 Å", "O3": "1 I at 1.80 Å and 1 Rb at 3.03 Å"}, "shortest_distances_of_other_pairs_Å": {"Rb–Rb": 3.86, "Rb–Zr": 3.87}, "lowest_mixture_of_other_formulas": [{"formula": "Zr(IO3)4", "space_group": "P4/n", "share_of_atoms": 0.63, "formation_energy_eV_per_atom": -0.89, "structure_is_from": "the Materials Project"}, {"formula": "RbIO3", "space_group": "R3m", "share_of_atoms": 0.37, "formation_energy_eV_per_atom": -1.006, "structure_is_from": "the Materials Project"}], "energy_above_that_mixture_meV_per_atom": -20}, "measured": ["Measured at an unlisted temperature: a = 11.558 Å and c = 11.499 Å (Journal of Alloys and Compounds 388, 225, 2005; COD 1534815). The relaxed volume is 2.1% larger. In the measured cell, the relaxed fractional coordinates put every atom within 0.04 Å of its measured place.", "Measured: volume 16.42 Å³/atom (diffraction)."], "notes_on_the_results": {"notes": ["Through its 6 O, Zr shares corners with 6 I. Through its 3 O, I shares a corner with 1 Zr. That count leaves out Rb.", "The formation energy is relative to bcc Rb, ω-Zr (lower in r²SCAN than its usual form), solid I₂ and O₂ molecules.", "No moments survive from a start with parallel spins.", "The band gap is indirect, from Γ to the zone-boundary point k = (0, 1, 0.5). The least direct gap lies at a point near k = (0.34, 0.44, 0.04). Here k is in the reciprocal axes of the conventional cell."]}, "run_times": {"relaxation_and_ground_state": ["Our DFT code, r²SCAN single point, 2 runs (27 atoms, 3×3×3 k-mesh): 14 s and 18 s (spin-polarised) on 4 vCPUs (AMD EPYC).", "Our DFT code, r²SCAN single point (27 atoms, 100 k-points): 10 s on 16 vCPUs (AMD EPYC).", "Our DFT code, r²SCAN relaxation (27 atoms, 3×3×3 k-mesh, 6 steps): 9 s on 16 vCPUs (AMD EPYC).", "Our DFT code, r²SCAN single point with band energies, 3 runs (27 atoms, 3×3×3 k-mesh): from 6 s (bands at 21 k-points) to 10 s (bands at 26 k-points) on 16 vCPUs (AMD EPYC), summing to 24 s.", "Our DFT code, r²SCAN+SOC single point with band energies (27 atoms, 3×3×3 k-mesh, bands at 10 k-points): 20 s on 16 vCPUs (AMD EPYC).", "Together these used 19 vCPU-minutes."]}}